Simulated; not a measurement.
{"formula": "CrSnF5", "space_group": "Immm", "property": "Bader charges", "method": {"name": "r²SCAN+U (U = 1 eV on Cr), with Bader's analysis of the density", "program": "our DFT code", "known_error": "In our tests on over 100 crystals, our DFT code's and VASP's mean charges of an element differed by 0.01 e in the median, and by about 0.3 e at most, in perchlorates, where our DFT code's match a calculation with all the electrons."}, "notes": ["A Bader charge is not an oxidation state: in a salt it's usually smaller, and in an alloy it also counts how the atoms share the space.", "Our own script averages the atoms' charges, and gives any maximum of the density on a bond between two like atoms of a non-metal or metalloid to those atoms.", "The values leave out spin–orbit coupling.", "The remaining notes are on the crystal's structure and ground state.", "In our tests on five chlorides and bromides, the gap in r²SCAN with a U was up to 1.5 eV too narrow. We have tested no fluoride, whose gap may be several eV too narrow.", "r²SCAN+U can choose the wrong magnetic order, or give one to a crystal that really has none."], "structure": {"cell": {"a": 3.887, "b": 6.832, "c": 8.357}, "sites": [["Cr", "2a", 0, 0, 0], ["Sn", "2c", 0.5, 0.5, 0], ["F", "2b", 0, 0.5, 0.5], ["F", "4g", 0, 0.2818, 0], ["F", "4i", 0, 0, 0.2263]], "relaxed_in": "r²SCAN+U (U = 1 eV on Cr)", "starting_structure": "a calculated one from the Alexandria database"}, "values": {"mean_charges_e": {"Cr": 2.08, "Sn": 1.73, "F": -0.76}, "mean_basin_volumes_Å3": {"Cr": 7.6, "Sn": 20.2, "F": 16.2}}, "ground_state": {"method": "r²SCAN+U", "program": "our DFT code", "energy_above_hull_meV_per_atom": 75, "magnetic_order": "antiferromagnetic"}, "notes_on_the_results": {"notes": ["The basins leave out 2% of the cell, where the density is under 0.001 electrons per bohr³."]}, "run_times": {"this_property": ["Our DFT code, r²SCAN+U single point with Bader charges (14 atoms, 180 k-points, spin-polarised): 18 s on 16 vCPUs (AMD EPYC)."]}}